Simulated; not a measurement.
{"material": "amorphous Mg₀.₆La₀.₄O₁.₂ on monolayer MoSe₂", "family": "amorphous insulators on monolayer channels", "design": {"channel": "MoSe2", "host": "Mg", "guest": "La", "share": 0.4, "nitrogen": 0}, "what": "one periodic stack of amorphous Mg₀.₆La₀.₄O₁.₂ and monolayer MoSe₂, with two interfaces", "formula": "La24Mg36Mo12H8O76Se24", "method": "A stack is periodic, with one perfect trigonal prismatic sheet of 12 formula units between the two faces of a film of the insulator. The film was melted and quenched alone by the learned potential PET-MAD, with every mass set to 25 u, and four hydrogens on each face, which extra anions balance (two H₂O in an oxide). Restraints kept it within 21 Å, the anions apart, and each hydrogen on an anion near its face. That potential, with D3's dispersion, laid the sheet on the film and set the stack's height. Then r²SCAN+rVV10 relaxed its atoms for up to about eight steps at Γ, and r²SCAN at one other k-point lined up the sheet and the film's middle by the potentials at their atoms. The insulator's edges are medians over 6 cells of the glass alone, which PET-MAD quenched and r²SCAN relaxed. They are from PBE0 with 1/ε∞ of exact exchange, in one snapshot of PET-MAD's zero-point and 300 K vibrations. The sheet is cut from the 2H crystal, as r²SCAN+rVV10 relaxes that. Its edges are the free sheet's in HSE06, each moved as spin–orbit coupling moves r²SCAN's. The code is our DFT code, but for the crystal, the spin–orbit shifts and the glass's ε∞, which are VASP's.", "check_against_measurements": {"summary": "This method failed its check, against 20 barriers for holes by photoemission on MoS₂ and WS₂ of one or more layers. A change of insulator was 1.31 eV off (root mean square), where 0.5 was allowed and predicting no change gives 1.28. The values were 1.0 eV off, and the worst, one each of TiO₂ and ZnO, 2.5 eV. Three changes of channel on silica were 0.95 eV off, against 0.57. Six conduction edges by internal photoemission were from 0.4 eV too low to 1.4 eV too high. These figures are from before hydrogen was tethered to the anions in the melt. The channel's gap, which the barrier for electrons subtracts, is unchecked, as are the density, the permittivity and the bonds.", "properties": {}}, "caveats": ["The barriers rest on the dipoles of the film's faces, which the potential and the assumed amount of hydrogen set, and the standard errors leave that out. The potential feels no long-range field, and nothing keeps a film unpolarised. So a stack's barriers are for the film's middle, between faces whose own can differ by 2 eV. An insulator that is grown on a sheet may meet it quite differently, and its screening of the sheet's gap isn't included.", "A stack has a gap if r²SCAN gives it over 0.3 eV at its one k-point. The others are averaged in, and the mean is unsound if they are the majority.", "By our own rule, a cell is partly crystallised if its cations' strongest Bragg peak is over half a perfect crystal's. Glassy ones have 0.15 to 0.4 of it, and some lie between.", "The hybrid's gaps of these glasses can miss those of real films by about 2 eV either way. Silica's is 9.9 eV against a measured 8.9 (Afanas'ev and Stesmans, 2000).", "The quick quench leaves defects in some films, such as molecules of water, or silicon with under four anions."], "this_stack": {"electron_barrier_ev": 3.137, "hole_barrier_ev": 0.456, "r2scan_gap_at_one_k_point_ev": 1.154}, "mean_of_all_stacks": {"electron_barrier_ev": 3.105, "hole_barrier_ev": 0.489, "percent_with_a_gap": 100.0}, "partly_crystallised": false, "strongest_bragg_peak_of_the_cations": 0.151, "closest_pair_across_without_hydrogen": {"atoms": "Se–O", "angstrom": 2.76}, "hydrogens_on_no_anion": 0, "oxygens_with_two_or_more_hydrogens": 0, "quench_ps": 15.9, "structure_from_learned_potential": {"lattice_angstrom": [[11.46, 0.0, 0.0], [-5.73, 9.924, 0.0], [0.0, 0.0, 26.209]], "sites_fractional": [["Mo", 0.1604, 0.6662, 0.0466], ["Se", 0.8254, 0.3312, 0.9834], ["Se", 0.828, 0.3322, 0.1102], ["Mo", 0.3277, 0.9994, 0.0464], ["Se", 0.9937, 0.6667, 0.9841], ["Se", 0.9939, 0.6654, 0.1103], ["Mo", 0.1572, 0.1638, 0.0438], ["Se", 0.8288, 0.8343, 0.9851], ["Se", 0.8273, 0.832, 0.1108], ["Mo", 0.3252, 0.4985, 0.0444], ["Se", 0.9892, 0.1639, 0.9819], ["Se", 0.9954, 0.1668, 0.1092], ["Mo", 0.4917, 0.8319, 0.0477], ["Se", 0.1585, 0.4996, 0.9819], ["Se", 0.1601, 0.4977, 0.1083], ["Mo", 0.4924, 0.3296, 0.0457], ["Se", 0.1599, 0.9961, 0.9823], ["Se", 0.1614, 0.002, 0.1086], ["Mo", 0.6621, 0.6661, 0.0472], ["Se", 0.3276, 0.3321, 0.9813], ["Se", 0.3229, 0.3303, 0.1053], ["Mo", 0.8277, 0.9992, 0.0476], ["Se", 0.4961, 0.6682, 0.984], ["Se", 0.4919, 0.6628, 0.1089], ["Mo", 0.6596, 0.1665, 0.0474], ["Se", 0.3269, 0.8323, 0.9836], ["Se", 0.3253, 0.8325, 0.1104], ["Mo", 0.828, 0.498, 0.0471], ["Se", 0.4941, 0.1643, 0.9825], ["Se", 0.4923, 0.1662, 0.11], ["Mo", 0.9942, 0.8329, 0.0473], ["Se", 0.6616, 0.4985, 0.9848], ["Se", 0.6586, 0.4963, 0.1097], ["Mo", 0.9927, 0.3315, 0.0459], ["Se", 0.6589, 0.9988, 0.9865], ["Se", 0.6598, 0.999, 0.1106], ["O", 0.1507, 0.3484, 0.2527], ["La", 0.3758, 0.0012, 0.5386], ["O", 0.4577, 0.6632, 0.59], ["O", 0.5032, 0.8413, 0.7788], ["O", 0.6885, 0.2593, 0.8423], ["Mg", 0.4111, 0.4784, 0.576], ["O", 0.6618, 0.4164, 0.4939], ["O", 0.2735, 0.3465, 0.402], ["Mg", 0.499, 0.745, 0.6577], ["O", 0.5692, 0.4899, 0.3898], ["Mg", 0.8082, 0.2058, 0.7061], ["O", 0.7806, 0.8536, 0.3152], ["Mg", 0.1172, 0.8374, 0.7157], ["Mg", 0.6195, 0.6324, 0.7574], ["O", 0.2508, 0.9217, 0.4597], ["La", 0.7141, 0.7205, 0.4017], ["Mg", 0.6965, 0.4583, 0.3504], ["Mg", 0.8575, 0.9909, 0.8348], ["O", 0.0357, 0.7394, 0.7807], ["O", 0.9085, 0.5322, 0.8662], ["O", 0.0366, 0.1003, 0.3077], ["O", 0.7418, 0.8235, 0.7939], ["O", 0.3319, 0.2944, 0.3066], ["O", 0.317, 0.556, 0.3171], ["Mg", 0.8491, 0.039, 0.3015], ["O", 0.9549, 0.1717, 0.8104], ["O", 0.6496, 0.7403, 0.6919], ["O", 0.8764, 0.3842, 0.7505], ["O", 0.542, 0.5636, 0.2809], ["O", 0.061, 0.1999, 0.5158], ["Mg", 0.0538, 0.8537, 0.4646], ["Mg", 0.6678, 0.0519, 0.6012], ["La", 0.2601, 0.684, 0.6004], ["Mg", 0.9716, 0.5097, 0.5184], ["O", 0.3154, 0.6385, 0.685], ["La", 0.2293, 0.0673, 0.7984], ["O", 0.3835, 0.091, 0.2543], ["O", 0.1463, 0.6663, 0.3294], ["Mg", 0.6349, 0.5657, 0.6619], ["O", 0.105, 0.0521, 0.6161], ["La", 0.0032, 0.8804, 0.3324], ["O", 0.7806, 0.2332, 0.6333], ["O", 0.5448, 0.7527, 0.372], ["La", 0.6507, 0.3236, 0.5955], ["O", 0.5103, 0.9213, 0.6411], ["O", 0.8621, 0.51, 0.5727], ["O", 0.0256, 0.2777, 0.6858], ["Mg", 0.461, 0.023, 0.6893], ["La", 0.6148, 0.3205, 0.7385], ["La", 0.0005, 0.274, 0.597], ["Mg", 0.3947, 0.1744, 0.3264], ["Mg", 0.5867, 0.7506, 0.8463], ["O", 0.497, 0.1671, 0.3929], ["La", 0.4416, 0.3441, 0.4566], ["La", 0.7639, 0.6392, 0.5361], ["O", 0.3524, 0.1886, 0.5282], ["Mg", 0.9105, 0.5996, 0.6369], ["O", 0.7561, 0.4933, 0.6796], ["Mg", 0.2258, 0.7418, 0.4726], ["O", 0.7504, 0.5776, 0.7816], ["O", 0.1825, 0.6167, 0.2313], ["O", 0.1625, 0.5571, 0.8046], ["Mg", 0.4199, 0.4731, 0.3457], ["O", 0.2929, 0.0003, 0.7235], ["La", 0.693, 0.2429, 0.4614], ["La", 0.1964, 0.1737, 0.2356], ["O", 0.6634, 0.6559, 0.8855], ["O", 0.8546, 0.6389, 0.3607], ["Mg", 0.8959, 0.5687, 0.7419], ["La", 0.9918, 0.55, 0.393], ["La", 0.2846, 0.8461, 0.2782], ["O", 0.8213, 0.0427, 0.7138], ["O", 0.2368, 0.9887, 0.3394], ["O", 0.4189, 0.8914, 0.3573], ["Mg", 0.8637, 0.2281, 0.3785], ["Mg", 0.1289, 0.4933, 0.2963], ["O", 0.0964, 0.8886, 0.2446], ["O", 0.2243, 0.6126, 0.4274], ["O", 0.2057, 0.8515, 0.59], ["Mg", 0.3606, 0.662, 0.7975], ["O", 0.5934, 0.3181, 0.2996], ["O", 0.6144, 0.1307, 0.5429], ["Mg", 0.3868, 0.3933, 0.7758], ["O", 0.9932, 0.9301, 0.8486], ["O", 0.0244, 0.6682, 0.4753], ["La", 0.1656, 0.4052, 0.4632], ["Mg", 0.6403, 0.2026, 0.3341], ["O", 0.0507, 0.6499, 0.6861], ["Mg", 0.19, 0.1753, 0.5556], ["La", 0.5253, 0.0194, 0.8253], ["La", 0.1312, 0.7116, 0.8521], ["Mg", 0.6088, 0.9489, 0.3758], ["O", 0.9272, 0.3715, 0.4657], ["La", 0.8761, 0.9306, 0.6547], ["O", 0.4015, 0.7418, 0.8685], ["O", 0.5883, 0.4989, 0.5931], ["La", 0.2914, 0.215, 0.6688], ["O", 0.4666, 0.5747, 0.8031], ["O", 0.3861, 0.3536, 0.2051], ["Mg", 0.3431, 0.982, 0.3956], ["O", 0.6913, 0.9552, 0.8695], ["O", 0.2504, 0.3284, 0.6042], ["O", 0.3724, 0.7894, 0.5198], ["La", 0.8626, 0.9969, 0.4938], ["Mg", 0.5909, 0.7447, 0.2982], ["O", 0.0138, 0.9455, 0.7332], ["Mg", 0.6669, 0.894, 0.7426], ["O", 0.3923, 0.4956, 0.5013], ["La", 0.1191, 0.4933, 0.7188], ["O", 0.7307, 0.0985, 0.3259], ["O", 0.4925, 0.7982, 0.2487], ["O", 0.4984, 0.4449, 0.7131], ["La", 0.6796, 0.4595, 0.8595], ["O", 0.7782, 0.3464, 0.3769], ["O", 0.0388, 0.3617, 0.356], ["O", 0.2978, 0.9399, 0.8424], ["O", 0.9432, 0.8961, 0.4193], ["O", 0.8808, 0.746, 0.6184], ["O", 0.672, 0.761, 0.4907], ["Mg", 0.342, 0.6917, 0.3681], ["O", 0.6107, 0.114, 0.7403], ["O", 0.7497, 0.0744, 0.4283], ["Mg", 0.0141, 0.1487, 0.7427], ["O", 0.9668, 0.8749, 0.5238], ["O", 0.8204, 0.0283, 0.5822], ["O", 0.4545, 0.2795, 0.8059], ["Mg", 0.509, 0.3907, 0.2597], ["La", 0.3531, 0.5318, 0.228], ["O", 0.1089, 0.4891, 0.5554], ["O", 0.4888, 0.1998, 0.6588], ["Mg", 0.055, 0.8772, 0.5859], ["O", 0.2171, 0.2424, 0.7503], ["Mg", 0.1585, 0.2865, 0.3359], ["Mg", 0.899, 0.7964, 0.7888], ["La", 0.9114, 0.3379, 0.8362], ["Mg", 0.4836, 0.6998, 0.5155], ["H", 0.5393, 0.8537, 0.2198], ["H", 0.0413, 0.8324, 0.2171], ["H", 0.1262, 0.5912, 0.2015], ["H", 0.4576, 0.1372, 0.2311], ["H", 0.3747, 0.6941, 0.9004], ["H", 0.7174, 0.7056, 0.9143], ["H", 0.689, 0.9726, 0.9054], ["H", 0.9975, 0.9111, 0.8841]]}, "structure_after_r2scan": {"lattice_angstrom": [[11.46, 0.0, 0.0], [-5.73, 9.924, 0.0], [0.0, 0.0, 26.209]], "sites_fractional": [["Mo", 0.1039, 0.6742, 0.0472], ["Se", 0.7686, 0.3403, 0.9841], ["Se", 0.7722, 0.3403, 0.1114], ["Mo", 0.2722, 0.0069, 0.048], ["Se", 0.9362, 0.6747, 0.9844], ["Se", 0.9385, 0.6735, 0.1118], ["Mo", 0.1028, 0.1745, 0.0465], ["Se", 0.7714, 0.8398, 0.9858], ["Se", 0.7709, 0.8407, 0.1121], ["Mo", 0.2703, 0.5066, 0.0463], ["Se", 0.9351, 0.1719, 0.9831], ["Se", 0.9377, 0.1749, 0.1107], ["Mo", 0.4365, 0.8396, 0.0479], ["Se", 0.1041, 0.5077, 0.9828], ["Se", 0.1028, 0.5054, 0.1095], ["Mo", 0.4356, 0.3384, 0.0483], ["Se", 0.1045, 0.0057, 0.9847], ["Se", 0.1055, 0.0097, 0.1109], ["Mo", 0.6051, 0.6723, 0.0486], ["Se", 0.2711, 0.34, 0.9832], ["Se", 0.2685, 0.3401, 0.11], ["Mo", 0.7705, 0.0071, 0.0481], ["Se", 0.4412, 0.6748, 0.9846], ["Se", 0.4365, 0.6725, 0.1105], ["Mo", 0.6034, 0.1745, 0.0484], ["Se", 0.2716, 0.8405, 0.9839], ["Se", 0.2701, 0.8393, 0.1115], ["Mo", 0.7711, 0.5068, 0.0484], ["Se", 0.4374, 0.1736, 0.9843], ["Se", 0.4368, 0.1743, 0.1122], ["Mo", 0.9377, 0.8403, 0.0488], ["Se", 0.6025, 0.5044, 0.9857], ["Se", 0.6025, 0.5039, 0.1122], ["Mo", 0.9365, 0.3396, 0.0464], ["Se", 0.6021, 0.0078, 0.9854], ["Se", 0.6033, 0.0068, 0.1116], ["O", 0.1601, 0.3448, 0.2505], ["La", 0.3905, 0.0004, 0.5381], ["O", 0.4675, 0.6595, 0.5932], ["O", 0.5275, 0.8451, 0.7854], ["O", 0.715, 0.2665, 0.8442], ["Mg", 0.4256, 0.4767, 0.576], ["O", 0.6747, 0.4154, 0.4916], ["O", 0.2875, 0.343, 0.4001], ["Mg", 0.5158, 0.7462, 0.66], ["O", 0.5815, 0.4865, 0.3874], ["Mg", 0.8179, 0.1999, 0.7049], ["O", 0.7953, 0.8505, 0.313], ["Mg", 0.1333, 0.8382, 0.7144], ["Mg", 0.6369, 0.6274, 0.7603], ["O", 0.2657, 0.9191, 0.4591], ["La", 0.7246, 0.7159, 0.4028], ["Mg", 0.7101, 0.4551, 0.3494], ["Mg", 0.8638, 0.9819, 0.8397], ["O", 0.0546, 0.7412, 0.7798], ["O", 0.9377, 0.5352, 0.8722], ["O", 0.0511, 0.0978, 0.306], ["O", 0.7569, 0.8167, 0.7978], ["O", 0.3459, 0.2942, 0.3031], ["O", 0.3286, 0.5525, 0.3155], ["Mg", 0.8633, 0.0357, 0.2995], ["O", 0.9625, 0.1609, 0.8136], ["O", 0.6664, 0.74, 0.6942], ["O", 0.8947, 0.3829, 0.7482], ["O", 0.5532, 0.5599, 0.2765], ["O", 0.0774, 0.2004, 0.5155], ["Mg", 0.0685, 0.8528, 0.4639], ["Mg", 0.6801, 0.0501, 0.6001], ["La", 0.2776, 0.6905, 0.6029], ["Mg", 0.9874, 0.509, 0.52], ["O", 0.3471, 0.6474, 0.6999], ["La", 0.2435, 0.0648, 0.7988], ["O", 0.3966, 0.0898, 0.2525], ["O", 0.1572, 0.665, 0.3289], ["Mg", 0.6492, 0.5673, 0.662], ["O", 0.1185, 0.053, 0.6163], ["La", 0.0139, 0.8727, 0.3321], ["O", 0.7925, 0.2311, 0.6327], ["O", 0.5582, 0.7479, 0.3699], ["La", 0.6609, 0.3218, 0.5938], ["O", 0.5188, 0.9187, 0.6398], ["O", 0.8724, 0.508, 0.5726], ["O", 0.0407, 0.2644, 0.6848], ["Mg", 0.4749, 0.0262, 0.6879], ["La", 0.6298, 0.3236, 0.7372], ["La", 0.014, 0.2702, 0.5956], ["Mg", 0.4078, 0.1741, 0.3263], ["Mg", 0.5801, 0.744, 0.8464], ["O", 0.5105, 0.1673, 0.3916], ["La", 0.4552, 0.3413, 0.4561], ["La", 0.781, 0.6394, 0.5351], ["O", 0.3698, 0.1896, 0.5284], ["Mg", 0.9249, 0.601, 0.6361], ["O", 0.7745, 0.501, 0.6812], ["Mg", 0.2388, 0.7388, 0.4736], ["O", 0.7698, 0.573, 0.7847], ["O", 0.1986, 0.6177, 0.2297], ["O", 0.1733, 0.5477, 0.7976], ["Mg", 0.4335, 0.4714, 0.3443], ["O", 0.3092, 0.9984, 0.7249], ["La", 0.7095, 0.2419, 0.461], ["La", 0.2072, 0.1626, 0.2363], ["O", 0.6678, 0.6545, 0.8887], ["O", 0.8676, 0.6359, 0.361], ["Mg", 0.9151, 0.5695, 0.741], ["La", 0.0046, 0.5472, 0.394], ["La", 0.2991, 0.8446, 0.2787], ["O", 0.8312, 0.0386, 0.716], ["O", 0.25, 0.9873, 0.3385], ["O", 0.4334, 0.8899, 0.356], ["Mg", 0.8773, 0.2242, 0.3767], ["Mg", 0.1397, 0.4918, 0.2961], ["O", 0.1105, 0.8889, 0.2419], ["O", 0.2394, 0.6126, 0.4273], ["O", 0.2195, 0.8524, 0.59], ["Mg", 0.3774, 0.6611, 0.7783], ["O", 0.6078, 0.3159, 0.2973], ["O", 0.6271, 0.1285, 0.5418], ["Mg", 0.4009, 0.3906, 0.7779], ["O", 0.0059, 0.9279, 0.8512], ["O", 0.0368, 0.6658, 0.4757], ["La", 0.1818, 0.4039, 0.4619], ["Mg", 0.653, 0.1993, 0.3331], ["O", 0.0706, 0.651, 0.6836], ["Mg", 0.2069, 0.1758, 0.5558], ["La", 0.548, 0.0341, 0.823], ["La", 0.162, 0.7112, 0.8487], ["Mg", 0.6234, 0.9455, 0.3738], ["O", 0.9436, 0.3709, 0.4669], ["La", 0.8909, 0.9337, 0.6547], ["O", 0.3856, 0.7101, 0.8699], ["O", 0.6048, 0.5012, 0.5927], ["La", 0.3004, 0.2158, 0.6704], ["O", 0.4774, 0.5738, 0.8022], ["O", 0.3975, 0.3436, 0.1994], ["Mg", 0.3577, 0.9807, 0.3949], ["O", 0.6947, 0.9461, 0.874], ["O", 0.2652, 0.3285, 0.6047], ["O", 0.3832, 0.7851, 0.5218], ["La", 0.8777, 0.9962, 0.4928], ["Mg", 0.6058, 0.7413, 0.2963], ["O", 0.0299, 0.9476, 0.7339], ["Mg", 0.6852, 0.8874, 0.7461], ["O", 0.406, 0.4943, 0.5009], ["La", 0.1295, 0.4852, 0.7128], ["O", 0.7449, 0.0958, 0.3235], ["O", 0.5046, 0.7962, 0.2483], ["O", 0.5139, 0.4456, 0.7145], ["La", 0.7102, 0.4644, 0.862], ["O", 0.7924, 0.3426, 0.3757], ["O", 0.0536, 0.3601, 0.3558], ["O", 0.3198, 0.9435, 0.8451], ["O", 0.9559, 0.8925, 0.4179], ["O", 0.8963, 0.7487, 0.6184], ["O", 0.6852, 0.7605, 0.4912], ["Mg", 0.3558, 0.6891, 0.3676], ["O", 0.6247, 0.1159, 0.7392], ["O", 0.7629, 0.0708, 0.4265], ["Mg", 0.0244, 0.1405, 0.7451], ["O", 0.9828, 0.8761, 0.5228], ["O", 0.8334, 0.0268, 0.5814], ["O", 0.471, 0.2753, 0.8069], ["Mg", 0.5205, 0.3853, 0.2563], ["La", 0.3617, 0.5253, 0.2278], ["O", 0.1238, 0.4932, 0.5598], ["O", 0.4996, 0.2011, 0.658], ["Mg", 0.0692, 0.8792, 0.5855], ["O", 0.2291, 0.2407, 0.7537], ["Mg", 0.1714, 0.2845, 0.335], ["Mg", 0.9191, 0.7991, 0.7891], ["La", 0.9399, 0.3428, 0.832], ["Mg", 0.4972, 0.6984, 0.5172], ["H", 0.5554, 0.8589, 0.2216], ["H", 0.0477, 0.8264, 0.2173], ["H", 0.1309, 0.5869, 0.2036], ["H", 0.4789, 0.1411, 0.2336], ["H", 0.3454, 0.6203, 0.8839], ["H", 0.7543, 0.7293, 0.8983], ["H", 0.6899, 0.9651, 0.9095], ["H", 0.0264, 0.9122, 0.8852]]}, "definitions": "The barrier for holes is the channel's valence edge less the insulator's, and that for electrons is the insulator's conduction edge less the channel's. By our own rule, the glass's valence edge passes over one filled level for every 20 anions, which in oxides usually puts it 0.2 to 0.7 eV under the highest, and with nitrogen can put it further. Its conduction edge passes over up to as many empty levels that are spread over fewer than ten atoms.", "run_times": ["r²SCAN and HSE06 on the channel in our DFT code, 2 runs (3 to 12 atoms): 10 to 58 s each on 16 vCPUs (AMD EPYC).", "melt, quench and vibrations of the glass with PET-MAD, 6 runs (110 atoms): 2,169 to 2,348 s each on 4 vCPUs (AMD EPYC).", "r²SCAN relaxation of the glass in our DFT code, 6 runs (110 atoms): 108 to 551 s each on 16 vCPUs (AMD EPYC).", "levels of the glass in our DFT code, once with HSE06 and twice with dielectric-dependent PBE0, 6 runs (110 atoms): 311 to 497 s each on 16 vCPUs (AMD EPYC).", "melt and quench of the film with PET-MAD, 16 runs (144 atoms): 2,261 to 2,611 s each on 4 vCPUs (AMD EPYC).", "relaxation of the sheet on the film with PET-MAD and D3, 16 runs (180 atoms): 464 to 1,614 s each on 4 vCPUs (AMD EPYC).", "r²SCAN+rVV10 relaxation of the stack in our DFT code, 16 runs (180 atoms): 114 to 231 s each on 16 vCPUs (AMD EPYC)."]}